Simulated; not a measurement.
{"material": "amorphous SiO₂/largely crystalline HfO₂ with an oxide layer of 75% Mg and 25% Zr", "family": "dipole layers between amorphous silica and largely crystalline hafnia", "design": {"dopant": "Zr", "codopant": "Mg", "share": 75}, "added_cations_1e14_per_cm2": {"Mg": 5.44, "Zr": 1.81}, "method": "Learned potentials made this structure. NEP89 quenched the two films, and PET-MAD relaxed them, and then, with every mass set to 25 u, melted the middle of the stack at 5000 K, held it at 3200 K for 4.5 ps, cooled it to 1400 K in 9 ps and then to 100 K, and relaxed it. r²SCAN at 500 eV (PAW, Γ point, dipole correction) then relaxed it for up to 12 steps, towards 0.12 eV/Å. Atoms tagged 0 stayed where the potentials put them, and those tagged 2 moved as one body. The undoped stacks' and crystalline oxides' values were calculated beforehand in the DFT code, with the same PAW files. A threshold shift is the vacuum step of a blank, which is the same stack with a layer of HfO₂, less this stack's.", "check_against_measurements": "This method missed its check: for six elements, differences between mean shifts were 0.32 V off, where 0.25 was allowed and predicting no change gives 0.44. That supports a large change's direction, and not its size. The other quantities are unchecked. No measured shift was compared for Zr.", "limits": "There is no silicon channel, gate metal or fixed charge, and the layer was put at the interface by hand. The potentials have no explicit long-range electrostatics. PET-MAD's energies favour large dipoles more than r²SCAN's do, so it probably exaggerates differences between layers. The slab's free faces can set its gap. The melt's height is fixed by an assumed volume for each oxide, which the added thickness mostly repeats.", "note": "This is one small glass. Its step scatters from glass to glass by 0.6 to 1.2 V, depending on the layer, so only the mean of many is a prediction. A state's shares are as the DFT code divides it among the atoms, and another division would give other shares.", "zero_of_the_shifts": "The blank only adds HfO₂ to HfO₂, which should shift nothing, yet its vacuum step lies 0.26 ± 0.05 V from that of the stack with no layer, for an unknown cause. So the zero of these shifts is unsure by about that much, and those from the blank were mostly more negative than the measured ones. This layer's mean shift is negative from the blank and positive from the stack with no layer, so the calculation doesn't show which way it moves a threshold.", "threshold_shift_of_all_cells_V": {"mean": -0.155, "standard_error": 0.074, "cells": 128, "mean_from_the_stack_with_no_layer": 0.11}, "r2SCAN": {"vacuum_step_hafnia_less_silica_eV": -0.939, "slab_gap_eV": 4.14, "highest_filled_state_shares": {"O": 0.95, "Si": 0.01, "Hf": 0.03, "Mg": 0.01, "Zr": 0.0}, "lowest_empty_state_shares": {"O": 0.4, "Si": 0.0, "Hf": 0.6, "Mg": 0.0, "Zr": 0.01}, "threshold_shift_V": -0.701, "largest_force_left_eV_per_angstrom": 0.243, "dopants": {"Mg": {"effective_coordination_number": 4.0, "oxygen_bond_angstrom": 1.996, "share_of_its_oxygens_on_Si": 0.48, "share_of_its_oxygens_on_Hf": 0.74}, "Zr": {"effective_coordination_number": 6.04, "oxygen_bond_angstrom": 2.144, "share_of_its_oxygens_on_Si": 0.0, "share_of_its_oxygens_on_Hf": 1.0}}, "Si_O_Si_bridges": 43, "oxygens_on_one_Si": 11, "O_O_bonds": 0}, "HSE06_on_that_structure": {"vacuum_step_hafnia_less_silica_eV": -1.058, "slab_gap_eV": 5.169}, "structure_from_the_learned_potentials": {"cell_angstrom": [10.5, 10.5, 28.0], "elements": "O O Si O Si O Si O O O O Si O Si O O Si O O O O O O Si O O O O Si O O O Si Si Si O O Si O O Si O Si O O Si Si O O Si O Si Si O Si Si O O O O O O O O O O O Si O O Si Si O O Hf Hf O O O Hf Hf O O O O Hf Hf O Hf O Hf Hf O O O O O O O Hf Hf O O O O O O O O O Hf Hf O O O Hf Hf O O Hf O Hf O O O O Hf O Hf Hf O Hf Hf O O O O O Hf O Hf O O O O Mg O O O Mg Mg Zr O O O Mg Mg O Mg Zr O O", "tags": "000011001110110101010000001100001000010110110011101011110100011001001010111221221112122122212111212211112111122112121222212221112221122212121221111111111111111111", "positions_angstrom": [[2.664, 7.051, 7.29], [5.564, 3.476, 7.762], [6.219, 0.589, 6.792], [2.446, 10.055, 8.702], [0.87, 0.074, 14.831], [8.077, 10.121, 10.242], [6.163, 3.412, 6.261], [1.375, 8.033, 5.258], [5.208, 5.888, 11.852], [6.747, 6.634, 9.877], [10.227, 8.237, 11.735], [8.824, 4.387, 7.079], [8.498, 9.728, 12.666], [5.174, 2.446, 11.32], [7.292, 1.156, 7.904], [0.647, 5.807, 11.265], [5.41, 6.345, 5.768], [4.141, 7.009, 9.673], [6.736, 7.254, 5.458], [0.017, 9.929, 9.928], [0.376, 8.959, 7.509], [8.032, 5.595, 7.759], [9.531, 3.603, 8.32], [0.558, 3.048, 8.342], [3.46, 4.846, 8.34], [6.916, 9.828, 6.057], [1.6, 3.93, 12.843], [6.198, 1.278, 10.589], [0.179, 8.973, 5.911], [4.008, 6.889, 5.074], [3.392, 2.081, 8.362], [5.607, 4.732, 5.444], [0.196, 4.662, 12.344], [7.649, 8.38, 6.249], [3.836, 6.4, 8.217], [9.908, 4.815, 5.939], [5.872, 1.86, 5.795], [9.526, 9.877, 11.34], [5.21, 6.528, 7.366], [1.328, 7.772, 9.65], [9.923, 2.262, 10.835], [7.77, 8.082, 7.86], [5.407, 7.059, 10.74], [9.331, 6.861, 9.64], [9.162, 8.438, 5.612], [3.307, 0.58, 7.739], [7.932, 6.802, 8.825], [10.245, 0.952, 11.743], [9.709, 3.532, 11.792], [0.934, 4.253, 5.833], [0.477, 9.016, 14.52], [4.21, 3.451, 8.626], [7.501, 1.014, 9.558], [1.732, 0.213, 16.204], [1.064, 9.224, 8.938], [5.725, 4.89, 13.029], [0.987, 2.714, 5.212], [4.667, 3.451, 10.157], [1.383, 4.032, 7.363], [1.86, 5.415, 5.2], [4.829, 0.07, 7.488], [0.778, 2.685, 9.935], [8.595, 2.102, 9.975], [2.594, 0.757, 6.284], [7.766, 3.491, 6.28], [5.997, 3.392, 12.366], [0.278, 0.039, 5.404], [2.464, 6.873, 5.67], [5.531, 8.484, 11.403], [0.528, 1.597, 7.593], [0.124, 7.165, 10.54], [1.073, 1.298, 6.063], [4.854, 5.23, 17.281], [4.404, 4.755, 14.036], [8.755, 5.384, 18.803], [2.44, 8.74, 22.506], [0.969, 8.743, 21.112], [2.357, 3.169, 18.468], [8.94, 8.751, 20.905], [2.442, 1.738, 22.505], [6.041, 7.018, 17.692], [10.146, 1.782, 17.466], [7.574, 10.405, 18.84], [1.294, 10.492, 22.926], [7.372, 5.538, 17.021], [2.441, 5.236, 22.503], [10.358, 3.49, 21.39], [2.016, 8.183, 17.837], [7.694, 5.242, 22.49], [3.739, 6.989, 22.875], [5.104, 6.991, 21.4], [8.715, 1.731, 18.835], [3.738, 10.49, 22.881], [1.567, 6.43, 15.029], [4.897, 8.732, 17.275], [9.916, 5.45, 17.099], [8.941, 1.741, 20.908], [7.031, 5.443, 13.787], [0.972, 5.239, 21.107], [5.102, 10.49, 21.402], [0.586, 3.648, 17.236], [1.865, 0.936, 13.886], [7.605, 3.673, 18.842], [10.006, 10.441, 19.339], [3.686, 8.744, 20.92], [7.409, 7.017, 19.157], [10.054, 7.055, 19.196], [9.97, 8.946, 17.101], [9.1, 7.22, 15.116], [6.216, 8.742, 21.106], [5.105, 3.49, 21.399], [8.83, 9.219, 15.338], [10.122, 3.696, 19.181], [6.218, 1.739, 21.113], [9.836, 3.569, 15.545], [10.359, 6.991, 21.388], [8.756, 8.729, 18.796], [8.991, 6.994, 22.858], [6.548, 10.489, 22.924], [7.693, 8.742, 22.491], [8.944, 5.243, 20.905], [3.549, 8.922, 18.807], [1.294, 3.491, 22.926], [8.989, 10.494, 22.868], [3.69, 1.738, 20.919], [4.944, 0.013, 19.243], [2.512, 4.756, 14.484], [2.409, 0.128, 18.864], [7.696, 1.74, 22.496], [10.356, 10.494, 21.393], [3.738, 3.486, 22.875], [6.336, 3.654, 17.263], [8.526, 5.123, 15.137], [6.218, 5.242, 21.105], [6.549, 3.494, 22.921], [1.296, 6.988, 22.921], [4.548, 6.96, 19.206], [8.989, 3.492, 22.861], [3.666, 1.668, 18.79], [3.69, 5.237, 20.919], [3.476, 4.979, 18.741], [0.972, 1.742, 21.11], [6.55, 6.993, 22.919], [7.231, 3.484, 15.52], [4.86, 3.421, 19.196], [8.581, 1.966, 15.637], [7.435, 8.506, 17.06], [7.256, 10.498, 15.475], [7.266, 1.779, 17.359], [3.006, 1.523, 15.576], [2.093, 1.884, 12.27], [6.269, 10.427, 17.241], [1.859, 5.5, 17.676], [3.948, 1.704, 11.986], [9.954, 5.446, 13.511], [0.03, 7.34, 13.671], [6.758, 9.807, 11.755], [4.567, 1.491, 16.926], [0.752, 10.455, 17.829], [0.746, 7.083, 16.847], [2.201, 3.342, 15.768], [9.812, 0.562, 15.034]]}, "structure_after_r2SCAN": {"cell_angstrom": [10.5, 10.5, 28.0], "elements": "O O Si O Si O Si O O O O Si O Si O O Si O O O O O O Si O O O O Si O O O Si Si Si O O Si O O Si O Si O O Si Si O O Si O Si Si O Si Si O O O O O O O O O O O Si O O Si Si O O Hf Hf O O O Hf Hf O O O O Hf Hf O Hf O Hf Hf O O O O O O O Hf Hf O O O O O O O O O Hf Hf O O O Hf Hf O O Hf O Hf O O O O Hf O Hf Hf O Hf Hf O O O O O Hf O Hf O O O O Mg O O O Mg Mg Zr O O O Mg Mg O Mg Zr O O", "tags": "000011001110110101010000001100001000010110110011101011110100011001001010111221221112122122212111212211112111122112121222212221112221122212121221111111111111111111", "positions_angstrom": [[2.664, 7.051, 7.29], [5.564, 3.476, 7.762], [6.219, 0.589, 6.792], [2.446, 10.055, 8.702], [0.913, 0.545, 14.214], [8.061, 10.168, 10.229], [6.163, 3.412, 6.261], [1.375, 8.033, 5.258], [5.087, 6.089, 11.755], [6.731, 6.706, 9.867], [10.199, 8.228, 11.538], [8.824, 4.387, 7.079], [8.49, 9.62, 12.598], [5.428, 2.658, 11.371], [7.292, 1.156, 7.904], [0.696, 5.713, 10.879], [5.41, 6.345, 5.768], [4.114, 7.126, 9.606], [6.736, 7.254, 5.458], [-0.004, 9.99, 9.834], [0.376, 8.959, 7.509], [8.032, 5.595, 7.759], [9.531, 3.603, 8.32], [0.558, 3.048, 8.342], [3.46, 4.846, 8.34], [6.916, 9.828, 6.057], [1.933, 4.419, 12.703], [6.289, 1.429, 10.586], [0.179, 8.973, 5.911], [4.008, 6.889, 5.074], [3.392, 2.081, 8.362], [5.607, 4.732, 5.444], [0.411, 4.816, 12.209], [7.649, 8.38, 6.249], [3.836, 6.4, 8.217], [9.908, 4.815, 5.939], [5.872, 1.86, 5.795], [9.517, 9.85, 11.224], [5.21, 6.528, 7.366], [1.365, 7.808, 9.584], [10.014, 2.234, 10.903], [7.77, 8.082, 7.86], [5.377, 7.233, 10.652], [9.338, 6.871, 9.513], [9.162, 8.438, 5.612], [3.307, 0.58, 7.739], [7.909, 6.805, 8.805], [10.073, 0.861, 11.726], [10.05, 3.475, 11.927], [0.934, 4.253, 5.833], [0.535, 9.497, 13.868], [4.21, 3.451, 8.626], [7.576, 1.091, 9.552], [1.848, 0.638, 15.549], [1.066, 9.253, 8.914], [5.917, 5.19, 12.83], [0.987, 2.714, 5.212], [4.514, 3.394, 10.215], [1.383, 4.032, 7.363], [1.86, 5.415, 5.2], [4.829, 0.07, 7.488], [0.844, 2.662, 9.93], [8.672, 2.172, 10.012], [2.594, 0.757, 6.284], [7.766, 3.491, 6.28], [6.375, 3.784, 12.054], [0.278, 0.039, 5.404], [2.464, 6.873, 5.67], [5.498, 8.681, 11.253], [0.528, 1.597, 7.593], [0.139, 7.14, 10.376], [1.073, 1.298, 6.063], [4.794, 5.675, 16.633], [4.695, 4.874, 13.891], [8.697, 5.786, 18.232], [2.438, 9.204, 21.905], [0.967, 9.207, 20.511], [2.372, 3.638, 18.036], [8.938, 9.215, 20.304], [2.44, 2.202, 21.904], [6.069, 7.472, 17.089], [10.274, 2.179, 16.955], [7.597, 10.842, 18.227], [1.292, 10.955, 22.325], [7.35, 5.952, 16.47], [2.439, 5.7, 21.902], [10.355, 3.953, 20.789], [2.037, 8.59, 17.338], [7.692, 5.705, 21.889], [3.737, 7.452, 22.275], [5.102, 7.454, 20.799], [8.771, 2.158, 18.234], [3.736, 10.953, 22.28], [1.717, 6.895, 14.607], [4.923, 9.203, 16.67], [9.92, 5.78, 16.596], [8.938, 2.204, 20.307], [7.18, 5.996, 13.387], [0.97, 5.702, 20.506], [5.1, 10.954, 20.802], [0.642, 4.024, 16.743], [1.807, 1.482, 13.242], [7.587, 4.071, 18.218], [10.037, 10.878, 18.749], [3.684, 9.208, 20.319], [7.424, 7.472, 18.562], [10.078, 7.485, 18.543], [10.036, 9.413, 16.555], [9.391, 7.59, 14.821], [6.214, 9.205, 20.506], [5.103, 3.953, 20.798], [8.873, 9.627, 14.689], [10.094, 4.103, 18.634], [6.216, 2.202, 20.512], [9.912, 3.918, 15.039], [10.357, 7.454, 20.788], [8.789, 9.191, 18.185], [8.989, 7.457, 22.257], [6.546, 10.952, 22.324], [7.691, 9.205, 21.89], [8.942, 5.706, 20.304], [3.58, 9.389, 18.2], [1.292, 3.954, 22.326], [8.987, 10.957, 22.267], [3.688, 2.201, 20.318], [4.978, 0.497, 18.644], [2.824, 5.245, 14.394], [2.462, 0.6, 18.214], [7.694, 2.203, 21.895], [10.354, 10.957, 20.792], [3.736, 3.95, 22.274], [6.309, 4.019, 16.623], [8.677, 5.529, 14.722], [6.216, 5.705, 20.504], [6.547, 3.958, 22.32], [1.294, 7.451, 22.32], [4.596, 7.413, 18.607], [8.987, 3.956, 22.26], [3.709, 2.141, 18.191], [3.688, 5.7, 20.318], [3.501, 5.439, 18.171], [0.97, 2.205, 20.51], [6.548, 7.456, 22.318], [7.296, 3.92, 14.924], [4.893, 3.903, 18.602], [8.602, 2.384, 15.016], [7.466, 8.939, 16.447], [7.244, 10.896, 14.817], [7.386, 2.195, 16.708], [3.165, 1.92, 14.874], [2.584, 2.6, 11.943], [6.327, 10.868, 16.617], [1.897, 5.891, 17.067], [4.381, 2.037, 12.402], [10.087, 5.789, 13.152], [0.291, 7.655, 13.386], [6.723, 9.952, 11.774], [4.698, 2.066, 16.333], [0.809, 10.895, 17.193], [0.669, 7.518, 16.415], [2.307, 3.691, 15.379], [9.846, 0.967, 14.55]]}, "run_times": ["melt and quench of 2 cells with the learned potential PET-MAD, 64 runs (162 atoms): 2,016 to 4,498 s each on 4 vCPUs (AMD EPYC, Intel Xeon).", "r²SCAN relaxation, 128 runs (162 atoms): 100 to 1,011 s each on 16 vCPUs (AMD EPYC, Intel Xeon).", "HSE06 single point, 4 runs (162 atoms): 415 to 846 s each on 16 vCPUs (AMD EPYC, Intel Xeon)."]}